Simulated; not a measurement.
{"formula": "V3Ge", "space_group": "Pm-3n", "property": "a calculation that gave no result", "of": {"calculation": "the phonons' Boltzmann equation", "settings": {"functional": "r2SCAN", "temperature": 300, "grain": 100}}, "method": {"name": "the phonons' Boltzmann equation, for the crystal as relaxed in r²SCAN", "program": "dft"}, "caution": "The crystal's structure or ground state is in some doubt; see the notes after the results.", "structure": {"cell": {"a": 4.735}, "sites": [["V", "6c", 0.25, 0, 0.5], ["Ge", "2a", 0, 0, 0]], "relaxed_in": "r²SCAN", "starting_structure": "a measured one from the Crystallography Open Database"}, "ground_state": {"method": "r²SCAN", "program": "dft", "energy_above_hull_meV_per_atom": 0, "magnetic_order": "ferromagnetic", "kind_of_order_is_decided_in_this_method": false}, "notes_on_the_results": {"notes": ["The conductivity isn't settled, since in 2 of the first 2 pairs of displaced supercells the electrons settled with other magnetic moments than the crystal's at rest. The supercells have other k-points and another smearing than the ground state, which can change a metal's moments too.", "The remaining notes are on the crystal's structure and ground state.", "The magnetic order is undecided, since the lowest states are too close to rank with confidence. DFT often gives a metal weak moments that the real one lacks, so this one's may not be real."]}, "run_times": {"this_calculation": ["Drawing of randomly displaced supercells: 1 s on 4 vCPUs (AMD EPYC).", "r²SCAN single point, 2 runs (40 atoms, 36 k-points, spin-polarised): 32 min each on 32 vCPUs (Intel Xeon).", "r²SCAN single point, 2 runs (24 atoms, 72 k-points, spin-polarised): 8.9 to 11 min each on 16 vCPUs.", "r²SCAN single point, with its SCF unconverged (40 atoms, 36 k-points, spin-polarised): 11 min on 16 vCPUs (AMD EPYC).", "Together these used 43 vCPU-hours."]}}